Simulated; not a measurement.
{"formula": "KAuF4", "space_group": "I4/mcm", "property": "electronic permittivity and Born charges", "method": {"name": "HSE06 perturbation theory, with the ions held, on the structure from r²SCAN", "program": "dft", "known_error": "In our tests of HSE06 on 19 crystals without moments, the electronic permittivity was typically 2% from the measured one, and at worst 35% too low."}, "notes": ["The indices and the reflectance, at normal incidence, hold well below the gap and above the vibrations, and the polarisability is by Clausius and Mossotti's relation. A single permittivity is a mean over directions, and the single index and the reflectance follow from the mean electronic permittivity. The principal indices are listed lowest first, and the birefringence is their spread.", "Tensors have x along a and y in the plane of a and b, and a Born tensor is that of the atom at its site's listed position, with a row for each direction of the field.", "The structure's stability wasn't tested in HSE06.", "The values leave out spin–orbit coupling.", "The remaining notes are on the crystal's structure and ground state.", "In our tests on compounds of Rh, Ir, Pd, Pt or Au with oxygen or a halogen, the gap in r²SCAN was typically 30 to 50% narrower than HSE06's, which may itself be too wide.", "With spin–orbit coupling a gap in r²SCAN is usually too narrow, so it needn't be nearer the real one than the gap without."], "structure": {"cell": {"a": 5.983, "c": 11.408}, "sites": [["K", "4a", 0, 0, 0.25], ["Au", "4d", 0, 0.5, 0], ["F", "16l", 0.1631, 0.6631, 0.1187]], "relaxed_in": "r²SCAN", "starting_structure": "a measured one from the Crystallography Open Database"}, "values": {"electronic_permittivity": 2.21, "refractive_index": 1.49, "principal_refractive_indices": [1.473, 1.473, 1.518], "birefringence": 0.045, "reflectance_below_the_gap": 0.038, "electronic_polarisability_Å3_per_formula_unit": 7.02, "electronic_permittivity_tensor": [[2.17, 0, 0], [0, 2.17, 0], [0, 0, 2.3]], "born_charges_e": [{"site": "K", "mean": 1.28, "tensor": [[1.21, 0, 0], [0, 1.21, 0], [0, 0, 1.42]]}, {"site": "Au", "mean": 2.19, "tensor": [[2.04, 0.84, 0], [0.84, 2.04, 0], [0, 0, 2.51]]}, {"site": "F", "mean": -0.87, "tensor": [[-0.81, -0.28, -0.41], [-0.28, -0.81, -0.41], [-0.38, -0.38, -0.98]]}]}, "ground_state": {"method": "r²SCAN", "program": "dft", "energy_above_hull_meV_per_atom": 0, "magnetic_order": "none"}, "run_times": {"this_property": ["HSE06 single point (12 atoms, 3×3×3 k-mesh): 10 s on 16 vCPUs (AMD EPYC).", "HSE06 DFPT permittivity and Born charges with their ground state (12 atoms, 3×3×3 k-mesh, further k-points of its own for the field's response): 23 s on 16 vCPUs (AMD EPYC).", "Together these used 8.8 vCPU-minutes."]}}